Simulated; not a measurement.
{"formula": "Ba3Zn2In2Ge4", "space_group": "P-3m1", "property": "Bader charges", "method": {"name": "r²SCAN, with Bader's analysis of the density", "program": "our DFT code", "known_error": "In our tests on over 100 crystals, our DFT code's and VASP's mean charges of an element differed by 0.01 e in the median, and by about 0.3 e at most, in perchlorates, where our DFT code's match a calculation with all the electrons."}, "notes": ["Sites are numbered by element in the order of the structure's list, and are given only where an element's atoms differ by 0.05 e or more.", "A Bader charge is not an oxidation state: in a salt it's usually smaller, and in an alloy it also counts how the atoms share the space.", "Our own script averages the atoms' charges, and gives any maximum of the density on a bond between two like atoms of a non-metal or metalloid to those atoms.", "Electrons between the atoms, as in an electride, count as an atom's unless the density has a maximum there."], "values": {"mean_charges_e": {"Ba": 1.27, "Zn": -0.08, "In": 0.36, "Ge": -1.09}, "charges_of_unlike_sites_e": {"Ge1": -0.99, "Ge2": -1.2}, "mean_basin_volumes_Å3": {"Ba": 28.6, "Zn": 21.9, "In": 25.4, "Ge": 32.0}}, "structure": {"cell": {"a": 4.495, "c": 17.621}, "sites": [["Ba", "1a", 0, 0, 0], ["Ba", "2c", 0, 0, 0.2736], ["Zn", "2d", "1/3", "2/3", 0.1378], ["In", "2d", "1/3", "2/3", 0.5597], ["Ge", "2d", "1/3", "2/3", 0.3938], ["Ge", "2d", "1/3", "2/3", 0.8634]], "relaxed_in": "r²SCAN", "starting_structure": "a calculated one from the Alexandria database"}, "ground_state": {"method": "r²SCAN", "program": "our DFT code", "energy_above_hull_meV_per_atom": 32, "magnetic_order": "none"}, "run_times": {"this_property": ["Our DFT code, r²SCAN single point with Bader charges (11 atoms, 363 k-points): 30 s on 4 vCPUs (AMD EPYC)."]}}